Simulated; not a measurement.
{"material": "monolayer α-In₂Se₃ (tetrahedral In down) on VSe₂", "family": "contacts to monolayer semiconductors", "design": {"channel": "tetra-down-In2Se3", "contact": "VSe2", "face": null}, "system": "monolayer α-In₂Se₃ (tetrahedral In down) on VSe₂", "channel": "α-In₂Se₃ (tetrahedral In down)", "contact": "VSe₂", "contact_structure": "1T", "contact_face": "(0001)", "method": "One unstrained sheet on a slab of the contact, relaxed in r²SCAN+rVV10 by our DFT code, with 0.1 eV of Gaussian smearing, from a structure that the learned potential PET-MAD had chosen and relaxed. The free sheet's HSE06 band edges, with spin–orbit shifts from r²SCAN in VASP, are placed by the electrostatic potential at the sheet's innermost atoms. The values are the cells' weighted mean.", "check_against_measurements": {"summary": "Against published spectra of 18 monolayers on clean conductors (such as those of Bruix et al.), hole barriers were 0.20 eV off (root mean square, and 0.64 at worst), and the change from one channel to another 0.13 eV off, while three monolayer transistors' electron barriers (Xing et al. and Liu et al.) were 0.16 to 0.63 eV under the calculated ones. The change from one contact to another is much less sure: in those spectra it was 0.23 eV off, no better than predicting no change (0.20), and in devices, mostly of thicker flakes that were calculated as one sheet, it was 0.34 eV off against 0.42, a gain that rests on one laboratory's series, with only 5 of 14 large calculated changes measured at half their size or more. One more measured contact gave no result, as its relaxation didn't settle. A later comparison, with one spectrum each of MoSSe, WSSe, PtTe₂, phosphorene, arsenene and PbI₂ (such as that of Sakano et al.), was worse: their hole barriers were 0.38 eV off (0.73 for phosphorene), and a change of channel 0.41 eV, against 0.73 for predicting none. Beyond those, only the dichalcogenides of Mo and W, PtSe₂, InSe and GaSe were compared. The other properties, the metallic compounds and most of the other contacts weren't.", "properties": {"electron barrier": {"bar": "missed, with an error of 0.23 eV in a change of contact in spectra, against 0.20 for predicting no change, though it met the bar in devices and, over all the spectra, for a change of channel", "least_change_taken_as_resolved": "0.45 eV"}, "hole barrier": {"bar": "missed, with an error of 0.23 eV in a change of contact in spectra, against 0.20 for predicting no change, though it met the bar in devices and, over all the spectra, for a change of channel", "least_change_taken_as_resolved": "0.45 eV"}}, "failed": {"a barrier's change between two contacts, against spectra": "an error in a change of 0.23 eV, against a bar of 0.40 and 0.20 for predicting no change, though it beat that against devices"}}, "limits": "This is an ideal, clean and static contact to an undoped sheet, unlike a metal that is evaporated straight onto one. The free sheet's edges are moved rigidly, which leaves out the contact's screening of the gap and the mixing of their states. Barriers read from transistors can be far lower. Only pure Fe, Co and Ni have spin, and no charge density wave is looked for. The sheet can shift one thin slab's work function by up to about 0.3 eV.", "notes": ["its edges are moved with the potential at its middle, so once carriers enter a band that lies on one side, the barriers can be off by about 0.3 eV"], "definitions": "The electron barrier is the sheet's conduction edge less the Fermi level, and the hole barrier the Fermi level less its valence edge. The spacing is between the two facing planes of atoms. The work of separation parts the two without letting either relax.", "free_sheet": {"structure": "α", "lattice_A": [4.028, 4.028], "ionisation_energy_eV": 5.498, "electron_affinity_eV": 3.96}, "values": {"electron_barrier_eV": 1.146, "hole_barrier_eV": 0.392, "work_function_of_slab_underside_eV": 5.225, "vacuum_level_change_on_adding_sheet_eV": 1.25, "rigid_work_of_separation_J_per_m2": 0.244, "spacing_between_outer_planes_A": 3.46}, "cells": [{"contact_thickness": "2 layers", "contact_strains": [-0.0002, -0.0002], "area_A2": 182.65, "weight": 1, "values": {"electron_barrier_eV": 1.146, "hole_barrier_eV": 0.392, "work_function_of_slab_underside_eV": 5.225, "vacuum_level_change_on_adding_sheet_eV": 1.25, "rigid_work_of_separation_J_per_m2": 0.244, "spacing_between_outer_planes_A": 3.46}, "largest_force_eV_per_A": 0.006, "structure_from_learned_potential": {"cell_A": [[-4.028, 13.953, 0.0], [-10.07, -10.465, 0.0], [0.0, 0.0, 33.586]], "symbols": ["Se", "In", "Se", "In", "Se", "Se", "In", "Se", "In", "Se", "Se", "In", "Se", "In", "Se", "Se", "In", "Se", "In", "Se", "Se", "In", "Se", "In", "Se", "Se", "In", "Se", "In", "Se", "Se", "In", "Se", "In", "Se", "Se", "In", "Se", "In", "Se", "Se", "In", "Se", "In", "Se", "Se", "In", "Se", "In", "Se", "Se", "In", "Se", "In", "Se", "Se", "In", "Se", "In", "Se", "Se", "In", "Se", "In", "Se", "Se", "Se", "Se", "Se", "Se", "Se", "Se", "Se", "Se", "Se", "Se", "Se", "Se", "Se", "Se", "Se", "Se", "Se", "Se", "V", "V", "V", "V", "V", "V", "V", "V", "V", "V", "V", "V", "V", "V", "V", "V", "V", "V", "V", "Se", "Se", "Se", "Se", "Se", "Se", "Se", "Se", "Se", "Se", "Se", "Se", "Se", "Se", "Se", "Se", "Se", "Se", "Se", "Se", "Se", "Se", "Se", "Se", "Se", "Se", "Se", "Se", "Se", "Se", "Se", "Se", "Se", "Se", "Se", "Se", "Se", "Se", "V", "V", "V", "V", "V", "V", "V", "V", "V", "V", "V", "V", "V", "V", "V", "V", "V", "V", "V", "Se", "Se", "Se", "Se", "Se", "Se", "Se", "Se", "Se", "Se", "Se", "Se", "Se", "Se", "Se", "Se", "Se", "Se", "Se"], "positions_A": [[-20.522, -5.157, 19.863], [-20.535, -2.84, 21.1], [-20.524, -2.838, 23.604], [-18.504, -4.011, 25.27], [-20.517, -5.176, 26.579], [-22.536, -1.688, 19.84], [-22.544, 0.641, 21.071], [-22.533, 0.647, 23.58], [-20.52, -0.52, 25.279], [-22.536, -1.68, 26.585], [-24.555, 1.804, 19.84], [-24.562, 4.128, 21.08], [-24.552, 4.131, 23.589], [-22.534, 2.968, 25.273], [-24.541, 1.799, 26.585], [-18.533, -1.689, 19.844], [-18.518, 0.641, 21.068], [-18.508, 0.646, 23.578], [-16.494, -0.522, 25.27], [-18.502, -1.685, 26.579], [-20.53, 1.824, 19.852], [-20.528, 4.137, 21.092], [-20.519, 4.142, 23.598], [-18.504, 2.967, 25.266], [-20.518, 1.806, 26.578], [-22.544, 5.286, 19.857], [-22.54, 7.621, 21.075], [-22.527, 7.622, 23.584], [-20.518, 6.456, 25.296], [-22.539, 5.292, 26.583], [-16.485, 1.794, 19.857], [-16.503, 4.134, 21.062], [-16.491, 4.137, 23.572], [-14.477, 2.969, 25.274], [-16.494, 1.806, 26.576], [-18.522, 5.298, 19.838], [-18.527, 7.614, 21.089], [-18.514, 7.62, 23.595], [-16.492, 6.455, 25.267], [-18.498, 5.288, 26.585], [-20.523, 8.78, 19.834], [-20.531, 11.109, 21.059], [-20.52, 11.112, 23.571], [-18.505, 9.946, 25.268], [-20.518, 8.789, 26.584], [-12.484, 1.807, 19.858], [-12.481, 4.137, 21.072], [-12.468, 4.14, 23.582], [-10.449, 2.968, 25.262], [-12.46, 1.812, 26.585], [-14.49, 5.297, 19.825], [-14.486, 7.617, 21.07], [-14.474, 7.62, 23.58], [-12.466, 6.456, 25.284], [-14.482, 5.292, 26.581], [-16.512, 8.784, 19.875], [-16.504, 11.117, 21.083], [-16.491, 11.12, 23.59], [-14.477, 9.942, 25.266], [-16.49, 8.781, 26.574], [-18.51, 12.284, 19.843], [-18.513, 14.593, 21.103], [-18.501, 14.597, 23.608], [-16.491, 13.431, 25.299], [-18.512, 12.265, 26.586], [-9.643, -7.16, 16.386], [-6.568, -5.88, 16.392], [-9.227, -3.851, 16.383], [-11.878, -1.84, 16.378], [-6.142, -2.582, 16.369], [-8.794, -0.552, 16.389], [-11.435, 1.465, 16.371], [-3.083, -1.283, 16.366], [-5.729, 0.726, 16.387], [-8.374, 2.762, 16.367], [-11.029, 4.761, 16.363], [0.001, -0.007, 16.388], [-2.645, 2.021, 16.387], [-5.296, 4.035, 16.386], [-7.956, 6.058, 16.389], [-2.222, 5.323, 16.352], [-4.874, 7.332, 16.384], [-7.515, 9.369, 16.377], [-4.45, 10.651, 16.389], [-8.476, -5.633, 14.836], [-5.403, -4.352, 14.821], [-8.056, -2.328, 14.826], [-10.701, -0.312, 14.823], [-4.983, -1.043, 14.813], [-7.63, 0.974, 14.825], [-10.28, 2.994, 14.805], [-1.905, 0.244, 14.826], [-4.557, 2.258, 14.835], [-7.205, 4.284, 14.824], [-9.856, 6.302, 14.825], [-8.907, -8.939, 14.822], [-1.48, 3.544, 14.817], [-4.136, 5.563, 14.815], [-6.781, 7.583, 14.832], [-11.128, -3.611, 14.811], [-3.711, 8.872, 14.828], [-6.354, 10.89, 14.818], [-13.355, 1.709, 14.826], [-10.38, -5.388, 13.272], [-7.313, -4.104, 13.278], [-9.959, -2.081, 13.271], [-12.612, -0.064, 13.277], [-6.891, -0.798, 13.273], [-9.535, 1.218, 13.269], [-12.192, 3.241, 13.269], [-3.814, 0.491, 13.276], [-6.462, 2.507, 13.279], [-9.111, 4.531, 13.269], [-7.737, -7.404, 13.279], [-0.74, 1.771, 13.272], [-3.392, 3.787, 13.273], [-6.042, 5.814, 13.274], [-8.687, 7.829, 13.277], [-2.969, 7.1, 13.269], [-5.616, 9.114, 13.276], [-4.237, -2.819, 13.269], [-5.19, 12.423, 13.274], [-9.646, -7.16, 10.106], [-6.572, -5.875, 10.106], [-9.222, -3.855, 10.106], [-11.872, -1.836, 10.106], [-6.148, -2.57, 10.106], [-8.798, -0.551, 10.106], [-11.448, 1.469, 10.106], [-3.074, -1.285, 10.106], [-5.724, 0.734, 10.106], [-8.374, 2.754, 10.106], [-11.024, 4.773, 10.106], [0.0, 0.0, 10.106], [-2.65, 2.019, 10.106], [-5.3, 4.039, 10.106], [-7.95, 6.058, 10.106], [-2.226, 5.324, 10.106], [-4.876, 7.344, 10.106], [-7.526, 9.363, 10.106], [-4.452, 10.648, 10.106], [-8.48, -5.63, 8.557], [-5.406, -4.345, 8.557], [-8.056, -2.326, 8.557], [-10.706, -0.306, 8.557], [-4.982, -1.04, 8.557], [-7.632, 0.979, 8.557], [-10.282, 2.999, 8.557], [-1.908, 0.245, 8.557], [-4.558, 2.264, 8.557], [-7.208, 4.284, 8.557], [-9.858, 6.303, 8.557], [-8.904, -8.935, 8.557], [-1.484, 3.549, 8.557], [-4.134, 5.569, 8.557], [-6.784, 7.588, 8.557], [-11.13, -3.611, 8.557], [-3.71, 8.874, 8.557], [-6.36, 10.893, 8.557], [-13.355, 1.714, 8.557], [-10.388, -5.385, 7.0], [-7.314, -4.1, 7.0], [-9.964, -2.081, 7.0], [-12.614, -0.061, 7.0], [-6.89, -0.796, 7.0], [-9.54, 1.224, 7.0], [-12.19, 3.243, 7.0], [-3.816, 0.49, 7.0], [-6.466, 2.509, 7.0], [-9.116, 4.528, 7.0], [-7.738, -7.405, 7.0], [-0.742, 1.775, 7.0], [-3.392, 3.794, 7.0], [-6.042, 5.814, 7.0], [-8.692, 7.833, 7.0], [-2.968, 7.099, 7.0], [-5.618, 9.118, 7.0], [-4.24, -2.815, 7.0], [-5.194, 12.423, 7.0]]}, "structure_after_dft": {"cell_A": [[-4.028, 13.953, 0.0], [-10.07, -10.465, 0.0], [0.0, 0.0, 33.586]], "symbols": ["Se", "In", "Se", "In", "Se", "Se", "In", "Se", "In", "Se", "Se", "In", "Se", "In", "Se", "Se", "In", "Se", "In", "Se", "Se", "In", "Se", "In", "Se", "Se", "In", "Se", "In", "Se", "Se", "In", "Se", "In", "Se", "Se", "In", "Se", "In", "Se", "Se", "In", "Se", "In", "Se", "Se", "In", "Se", "In", "Se", "Se", "In", "Se", "In", "Se", "Se", "In", "Se", "In", "Se", "Se", "In", "Se", "In", "Se", "Se", "Se", "Se", "Se", "Se", "Se", "Se", "Se", "Se", "Se", "Se", "Se", "Se", "Se", "Se", "Se", "Se", "Se", "Se", "V", "V", "V", "V", "V", "V", "V", "V", "V", "V", "V", "V", "V", "V", "V", "V", "V", "V", "V", "Se", "Se", "Se", "Se", "Se", "Se", "Se", "Se", "Se", "Se", "Se", "Se", "Se", "Se", "Se", "Se", "Se", "Se", "Se", "Se", "Se", "Se", "Se", "Se", "Se", "Se", "Se", "Se", "Se", "Se", "Se", "Se", "Se", "Se", "Se", "Se", "Se", "Se", "V", "V", "V", "V", "V", "V", "V", "V", "V", "V", "V", "V", "V", "V", "V", "V", "V", "V", "V", "Se", "Se", "Se", "Se", "Se", "Se", "Se", "Se", "Se", "Se", "Se", "Se", "Se", "Se", "Se", "Se", "Se", "Se", "Se"], "positions_A": [[-20.516, -5.16, 19.836], [-20.527, -2.839, 21.076], [-20.525, -2.841, 23.582], [-18.508, -4.006, 25.25], [-20.521, -5.171, 26.564], [-22.533, -1.686, 19.814], [-22.538, 0.643, 21.055], [-22.536, 0.644, 23.565], [-20.523, -0.518, 25.256], [-22.539, -1.678, 26.568], [-24.548, 1.806, 19.81], [-24.555, 4.13, 21.06], [-24.554, 4.131, 23.569], [-22.537, 2.971, 25.249], [-24.548, 1.806, 26.565], [-18.522, -1.684, 19.822], [-18.511, 0.644, 21.061], [-18.51, 0.644, 23.57], [-16.495, -0.518, 25.252], [-18.506, -1.681, 26.565], [-20.523, 1.821, 19.827], [-20.519, 4.138, 21.071], [-20.521, 4.137, 23.578], [-18.509, 2.972, 25.252], [-20.524, 1.809, 26.564], [-22.537, 5.288, 19.828], [-22.53, 7.621, 21.06], [-22.532, 7.62, 23.569], [-20.522, 6.459, 25.262], [-22.54, 5.295, 26.565], [-16.485, 1.799, 19.834], [-16.495, 4.138, 21.054], [-16.495, 4.135, 23.564], [-14.48, 2.972, 25.252], [-16.496, 1.809, 26.563], [-18.512, 5.298, 19.812], [-18.519, 7.617, 21.067], [-18.514, 7.619, 23.575], [-16.495, 6.458, 25.249], [-18.505, 5.295, 26.568], [-20.52, 8.783, 19.808], [-20.522, 11.11, 21.05], [-20.523, 11.11, 23.56], [-18.51, 9.948, 25.248], [-20.523, 8.788, 26.566], [-12.477, 1.809, 19.825], [-12.472, 4.137, 21.058], [-12.469, 4.136, 23.567], [-10.453, 2.971, 25.246], [-12.465, 1.812, 26.566], [-14.483, 5.297, 19.804], [-14.474, 7.616, 21.061], [-14.477, 7.619, 23.57], [-12.468, 6.46, 25.259], [-14.483, 5.295, 26.565], [-16.5, 8.784, 19.85], [-16.494, 11.12, 21.063], [-16.494, 11.116, 23.571], [-14.48, 9.948, 25.248], [-16.495, 8.785, 26.559], [-18.506, 12.28, 19.813], [-18.506, 14.593, 21.076], [-18.506, 14.595, 23.582], [-16.495, 13.435, 25.262], [-18.512, 12.269, 26.567], [-9.643, -7.156, 16.368], [-6.568, -5.878, 16.372], [-9.225, -3.851, 16.366], [-11.879, -1.838, 16.363], [-6.142, -2.582, 16.35], [-8.794, -0.55, 16.373], [-11.436, 1.465, 16.355], [-3.083, -1.282, 16.347], [-5.728, 0.73, 16.369], [-8.372, 2.764, 16.351], [-11.029, 4.765, 16.346], [0.002, -0.005, 16.371], [-2.646, 2.02, 16.369], [-5.294, 4.035, 16.368], [-7.954, 6.06, 16.37], [-2.222, 5.324, 16.334], [-4.876, 7.336, 16.366], [-7.516, 9.37, 16.355], [-4.451, 10.652, 16.372], [-8.476, -5.627, 14.807], [-5.4, -4.356, 14.798], [-8.056, -2.326, 14.806], [-10.702, -0.311, 14.805], [-4.991, -1.04, 14.794], [-7.63, 0.979, 14.805], [-10.279, 2.996, 14.789], [-1.905, 0.246, 14.806], [-4.556, 2.26, 14.807], [-7.202, 4.29, 14.803], [-9.86, 6.304, 14.803], [-8.91, -8.936, 14.803], [-1.478, 3.543, 14.798], [-4.137, 5.564, 14.796], [-6.782, 7.586, 14.808], [-11.127, -3.604, 14.794], [-3.715, 8.873, 14.805], [-6.353, 10.899, 14.797], [-13.353, 1.71, 14.805], [-10.382, -5.386, 13.256], [-7.312, -4.101, 13.258], [-9.96, -2.079, 13.253], [-12.613, -0.064, 13.26], [-6.894, -0.795, 13.254], [-9.536, 1.219, 13.253], [-12.192, 3.242, 13.254], [-3.815, 0.49, 13.257], [-6.463, 2.509, 13.26], [-9.112, 4.532, 13.253], [-7.739, -7.404, 13.259], [-0.741, 1.772, 13.253], [-3.391, 3.789, 13.255], [-6.042, 5.815, 13.253], [-8.688, 7.829, 13.255], [-2.97, 7.101, 13.254], [-5.617, 9.117, 13.257], [-4.238, -2.817, 13.253], [-5.189, 12.426, 13.255], [-9.646, -7.16, 10.147], [-6.572, -5.875, 10.147], [-9.222, -3.855, 10.147], [-11.872, -1.836, 10.147], [-6.148, -2.57, 10.147], [-8.798, -0.551, 10.147], [-11.448, 1.469, 10.147], [-3.074, -1.285, 10.147], [-5.724, 0.734, 10.147], [-8.374, 2.754, 10.147], [-11.024, 4.773, 10.147], [0.0, 0.0, 10.147], [-2.65, 2.019, 10.147], [-5.3, 4.039, 10.147], [-7.95, 6.058, 10.147], [-2.226, 5.324, 10.147], [-4.876, 7.344, 10.147], [-7.526, 9.363, 10.147], [-4.452, 10.648, 10.147], [-8.48, -5.63, 8.602], [-5.406, -4.345, 8.602], [-8.056, -2.326, 8.602], [-10.706, -0.306, 8.602], [-4.982, -1.04, 8.602], [-7.632, 0.979, 8.602], [-10.282, 2.999, 8.602], [-1.908, 0.245, 8.602], [-4.558, 2.264, 8.602], [-7.208, 4.284, 8.602], [-9.858, 6.303, 8.602], [-8.904, -8.935, 8.602], [-1.484, 3.549, 8.602], [-4.134, 5.569, 8.602], [-6.784, 7.588, 8.602], [-11.13, -3.611, 8.602], [-3.71, 8.874, 8.602], [-6.36, 10.893, 8.602], [-13.355, 1.714, 8.602], [-10.388, -5.385, 7.04], [-7.314, -4.1, 7.04], [-9.964, -2.081, 7.04], [-12.614, -0.061, 7.04], [-6.89, -0.796, 7.04], [-9.54, 1.224, 7.04], [-12.19, 3.243, 7.04], [-3.816, 0.49, 7.04], [-6.466, 2.509, 7.04], [-9.116, 4.528, 7.04], [-7.738, -7.405, 7.04], [-0.742, 1.775, 7.04], [-3.392, 3.794, 7.04], [-6.042, 5.814, 7.04], [-8.692, 7.833, 7.04], [-2.968, 7.099, 7.04], [-5.618, 9.118, 7.04], [-4.24, -2.815, 7.04], [-5.194, 12.423, 7.04]]}}], "notes_on_the_results": {"notes": ["the sheet is polar, so its ionisation energy and affinity are those of the side that faces the contact; on the free sheet's far side the vacuum level differs from that side's by +1.36 eV, in r²SCAN"]}, "run_times": ["starting structure from the learned potential PET-MAD (179 atoms): 37 s on 16 vCPUs (AMD EPYC).", "r²SCAN+rVV10 relaxation in our DFT code (179 atoms): 2,672 s on 60 vCPUs (AMD EPYC).", "r²SCAN+rVV10 single point in our DFT code (179 atoms): 450 s on 60 vCPUs (AMD EPYC).", "r²SCAN+rVV10 single points on the whole and its two parts in our DFT code (179 atoms): 660 s on 60 vCPUs (AMD EPYC)."]}